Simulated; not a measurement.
{"formula": "TaMnPt2", "space_group": "P4/mmm", "property": "plasma frequency and Fermi velocity", "method": {"name": "r²SCAN", "program": "The DFT code and BoltzTraP2 26.3.1", "known_error": "In our tests on 28 metals, its plasma frequencies missed the measured ones by 13% in the median and were mostly too high, most of all in the magnets Fe and FeSn, at 1.7 and 2.6 times the measured."}, "notes": ["BoltzTraP2 interpolated the bands from 308 irreducible k-points. The sums over the Fermi surface are at 300 K, without spin–orbit coupling. The plasma frequency is Drude's, unscreened. All electrons are taken to have one mean free path λ, which isn't calculated. Correlations that make electrons heavier are left out.", "These are the figures of the magnetic order that is given, and can change much with that order.", "The remaining notes are on the crystal's structure and ground state.", "The magnetic orders were compared without spin–orbit coupling, which is strong on Ta, and can change which is lowest.", "r²SCAN can give a metal moments that are too large, or that the real one lacks, and can choose the wrong order."], "caution": "The crystal's structure or ground state is in some doubt; see the notes after the results.", "structure": {"cell": {"a": 3.895, "c": 3.969}, "sites": [["Ta", "1a", 0, 0, 0], ["Mn", "1c", 0.5, 0.5, 0], ["Pt", "2e", 0, 0.5, 0.5]], "relaxed_in": "r²SCAN", "starting_structure": "a calculated one from the Alexandria database"}, "values": {"plasma_frequency_eV": 4.24, "rms_fermi_velocity_1e5_m_per_s": 6.23, "resistivity_times_mean_free_path_1e-16_ohm_m2": 19.0, "lowest_plasma_frequency_eV": 4.02, "highest_plasma_frequency_eV": 4.66, "resistivity_times_mean_free_path_along_best_axis_1e-16_ohm_m2": 17.8, "resistivity_times_mean_free_path_along_worst_axis_1e-16_ohm_m2": 19.7, "spin_polarisation_of_current_percent": -66}, "ground_state": {"method": "r²SCAN", "program": "dft", "energy_above_hull_meV_per_atom": 103, "magnetic_order": "ferrimagnetic"}, "notes_on_the_results": {"notes": ["The plasma frequency is 4.02 eV in the ab plane and 4.66 along c, with a root mean square of 4.24.", "The resistivity times λ is 19.7 × 10⁻¹⁶ Ω m² in the ab plane and 17.8 along c, with a harmonic mean of 19.0.", "The mean plasma frequency is 1.76 eV for the majority spin and 3.86 eV for the minority spin, which add in squares. In these sums the two spins have 0.04 and 0.23 states per eV and atom, with root-mean-square velocities of 6.55 and 6.17 × 10⁵ m/s. With one relaxation time, the current's spin polarisation is 66%, in favour of the minority spin.", "The remaining notes are on the crystal's structure and ground state.", "Another structure of this formula, one from Alexandria in space group I4/mmm, lies 66 meV per atom below the crystal."]}, "run_times": {"this_property": ["r²SCAN single point with band energies, 3 runs (4 atoms, 3,528 k-points, spin-polarised): from 12 s (bands at 308 k-points) to 25 s (bands at 320 k-points) on 16 vCPUs (Intel Xeon), summing to 59 s.", "BoltzTraP2, band interpolation and Boltzmann transport, 2 runs (4 atoms, 10 bands): 14 s (128 irreducible k-points) and 15 s (308 irreducible k-points) on 4 vCPUs (AMD EPYC).", "Together these used 18 vCPU-minutes."]}}